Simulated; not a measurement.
{"formula": "NiCoO3", "space_group": "P-1", "property": "band gap and magnetic moments under pressure", "method": {"name": "r²SCAN+U (U = 2.4 eV on Ni and 2.3 eV on Co), from cells of slightly less and more volume with the shape and atoms relaxed, at 0 K", "program": "dft", "known_error": "In our tests of r²SCAN on nine mostly stiff crystals without moments, the gap's dE/d ln V was on average 1.0 eV from the measured one and its dE/dP 7 meV per GPa, though a soft crystal's error per GPa can be many times that, and those tests say nothing of a magnet's slopes."}, "notes": ["The remaining notes are on the crystal's structure and ground state.", "In our tests on oxides, the gap in r²SCAN with a U missed measured ones by 0.5 eV on average, and was about as often too wide as too narrow.", "r²SCAN+U can choose the wrong magnetic order, or give one to a crystal that really has none."], "caution": "Some of these results are doubtful; see the notes after them.", "values": {"gap_slope_with_pressure_meV_per_GPa": null, "gap_slope_with_log_volume_eV": null, "least_direct_gap_slope_with_log_volume_eV": null, "log_moment_slope_with_log_volume": 0.93, "hydrostatic_bulk_modulus_GPa": 206}, "structure": {"cell": {"a": 4.829, "b": 4.831, "c": 5.248, "alpha": 116.44, "beta": 90.66, "gamma": 119.27}, "sites": [["Ni", "2i", 0.146, 0.289, 0.4348], ["Co", "2i", 0.3372, 0.6858, 0.0261], ["O", "2i", 0.0612, 0.787, 0.2265], ["O", "2i", 0.276, 0.8208, 0.7633], ["O", "2i", 0.45, 0.5082, 0.2339]], "relaxed_in": "r²SCAN+U (U = 2.4 eV on Ni and 2.3 eV on Co)", "starting_structure": "a calculated one from the Materials Project"}, "ground_state": {"method": "r²SCAN+U", "program": "dft", "energy_above_hull_meV_per_atom": 67, "band_gap_eV": 1.03, "magnetic_order": "antiferromagnetic"}, "notes_on_the_results": {"notes": ["With 2% less and more volume (steps of 0.02 in ln V), and the shape and atoms relaxed, in the same magnetic order, the pressure changes by +4.30 and −3.95 GPa, which is a bulk modulus of 206 GPa. Each 1% of volume changes a by 0.29%, b by 0.30% and c by 0.39%, and the angles too.", "The r²SCAN+U gap changes by −84 meV when squeezed and by +65 meV when stretched. Those make no single slope. The squeezed side alone gives a dE/d ln V of 4.19 eV and the stretched side 3.24, and neither counts as a result.", "The least direct gap changes by −92 meV when squeezed and by +73 meV when stretched. Those make no single slope. The squeezed side alone gives a dE/d ln V of 4.58 eV and the stretched side 3.64, and neither counts as a result.", "The integral of the spin density's size, which is 0.58 μB per atom, changes by −1.90% when squeezed and by +1.83% when stretched, so d ln m/d ln V is 0.93.", "The remaining notes are on the crystal's structure and ground state.", "The crystal's relaxation began in space group P1 with 10 atoms in the primitive cell, and ended within 0.03 Å of the higher symmetry of space group P-1.", "Against the structure on which the magnetic orders were first compared, the lowest one's relaxation strains the crystal by up to 1.7% and shifts atoms by up to 0.04 Å."]}, "run_times": {"this_property": ["r²SCAN+U relaxation in a fixed cell, 9 runs (20 atoms, 210 k-points, spin-polarised): from 27 s (1 step) to 1.9 min (6 steps) on 16 vCPUs, summing to 10 min.", "r²SCAN+U single point with band energies, 3 runs (20 atoms, 210 k-points, spin-polarised): from 19 s (bands at 77 k-points) to 38 s (bands at 83 k-points) on 16 vCPUs, summing to 85 s.", "Together these used 3.1 vCPU-hours."]}}